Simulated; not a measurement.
{"step": "MoO2Cl2* → MoOCl2* + O*", "covered_by": "O*, 7 in the cell, or 6.2 a nm²", "face": "Mo(110)", "about": "Part of a network of reactions for the thermal atomic layer deposition of Mo on itself. The slab was cut from the crystal at rev-vdW-DF2's lattice (a = 3.149 Å), and is 6.7 Å thick, with its lowest 50% of atoms held. In rev-vdW-DF2's tests of this slab with Cl, CO and an adatom, a finer k-mesh than the energies' moved an energy of adsorption by up to 0.03 eV (1.5%), a wider cell (where the site was the same) by 0.02 eV (0.8%), and more held layers by 0.02 eV (0.9%), where the percentages are of those energies' mean size. ", "method": "Plane-wave PAW DFT in our DFT code. rev-vdW-DF2 made the structures and vibrations, from starts that learned potentials proposed, and r²SCAN+rVV10, optB88-vdW and RPBE are single points on those structures. optB88-vdW is close kin to rev-vdW-DF2, so their agreement shows little. RPBE has no dispersion, so it binds large fragments too weakly, to the slab and to each other. A star marks what is adsorbed. Energies are electronic, with no zero-point energy unless they say so. PET-MAD ran with D3 dispersion. The slab is Mo64, with its lowest 32 atoms held, in a cell of 1.12 nm² by 22.5 Å, with a dipole correction. Its k-mesh is 2×2 shifted for structures and 3×3 for energies, which are extrapolated from a Gaussian smearing of 0.2 eV. Each energy had a search for lower electronic states. rev-vdW-DF2's also tested for a magnet, and the other methods have spin only where it found one. In a bond or a structure the slab's atoms are marked (s) and the layer's (l), and z is from the slab's highest atom under the layer alone. Atoms count as bonded within 1.22 times the sum of their covalent radii plus 0.1 Å, and hollows of different stacking aren't told apart. Wavenumbers are with the slab held still, so by the reduced mass the stretch of a bond to one of its atoms is too low, by up to about half where that atom is much the lighter. The layer is held still too, so the stretch of a heavy atom's bond to one of its light atoms can be several times too low. The layer's copies are spectators, and whatever the equation names is added to them. Every structure has that same count, which stay whole on the slab but are arranged anew, and its energy is taken against the layer alone, as its own search arranged it, which needn't be the lowest way. What is added can squeeze the spectators into the rest of a small cell, which can cost more than on a wide face at this coverage. Only a metal atom that is added, bare or in a complex, may bond to spectators, and not if one of its ligands is their like. Any other bond to one counts as another species, and so as another step. Whether such a layer would form, or last at a process's temperature, isn't tested here. Each reactant and product is at its lowest found, in a cell of its own with the whole layer. But MoO2Cl2* was sought by landing the free molecule, so a lower form may lie behind a barrier. A path may pass through such a form, and the values still count from the given one.", "the_layer_alone_in_rev-vdW-DF2": {"copies_by_their_bonds": {"O to 3 Mo": 7}}, "search": "The learned potential PET-MAD began 18 scans and 40 guesses with the bonds half made, tried tops in 64 further arrangements of the spectators, and refined the lowest. DFT tried 4 of its lowest paths, and a lower one may exist. Moves between sites, of the spectators too, are taken to be faster than the step.", "known_errors": ["Against 15 barriers of small molecules on Ru, Rh, Ir and NiAl, derived from measurements (three are those of functionals that match molecular beams, one of them RPBE), the mean absolute error was 0.41 eV (46% of the mean size) in rev-vdW-DF2, 0.50 (55%) in r²SCAN+rVV10, 0.35 (39%) in optB88-vdW and 0.16 (18%) in RPBE. On average rev-vdW-DF2 put the 7 from the gas 0.56 eV (77%) too low, the 5 splittings on the surface 0.29 eV (31%) too low and the 3 recombinations 0.28 eV (22%) too high. In rev-vdW-DF2, 29 differences between them of over 0.2 eV (0.87 on average) were 58% off, and 86% had the right sign. So rev-vdW-DF2 missed our pass mark (0.2 eV and 25%, with differences under 50% off and 85% right in sign). RPBE met it. Trends between faces are barely tested. No measured case had a halogen, a precursor or a large ligand, or was on Mo or a silicide.", "In all 26 whole reactions that were checked against tabulated enthalpies (of metal halides, carbonyls and RuO₄), all four methods put the way from the gaseous precursor to the film too far uphill, by a mean 1.6 to 1.9 eV a molecule (47% to 57% of the mean size). Their spread doesn't show this error, and how it's shared among the steps is unknown.", "That check is of clean faces. Among spectators only two values were checked, water's binding among O on Ru and CO's barrier to burning among O on Rh (with 0.44 of a layer, against the measured 0.5), and the mean absolute error was 0.18 eV (20% of the mean size) in rev-vdW-DF2, 0.33 (37%) in r²SCAN+rVV10, 0.18 (21%) in optB88-vdW and 0.27 (30%) in RPBE. These are too few for a pass.", "A lower arrangement may exist. A fragment that is no step's reactant has seldom had such a start.", "Of 161 random states and tops on covered faces, a search twice as long from another seed found one lower by over 0.1 eV for 29 (18%), by 1.12 eV at most, and only a higher one for 25. It found one for 1 of the 2 that had none.", "In 14 random cases with no spin in the narrower cells, VASP's r²SCAN+rVV10 gave the saddles' heights over their two ends within 0.008 eV of this program's on average (1.0% of their mean size), and 0.04 eV at worst."], "outcome": "The top is a saddle that was converged on DFT's forces, with a negative curvature along its mode. DFT relaxations from its two sides gave the structures before and after it. Those could stop at 0.05 eV/Å, so either may be a shelf and no true minimum.", "top_above_the_reactants_eV": {"covered": {"rev-vdW-DF2": 0.64, "r²SCAN+rVV10": 0.71, "optB88-vdW": 0.67, "RPBE": 0.55, "range": "0.16 eV, 25% of their mean size (0.07 eV without RPBE)"}, "clean": {"rev-vdW-DF2": 0.29, "r²SCAN+rVV10": 0.36, "optB88-vdW": 0.23, "RPBE": 0.07}}, "top_above_the_free_molecule_eV": {"covered": {"rev-vdW-DF2": -3.24, "r²SCAN+rVV10": -3.72, "optB88-vdW": -3.17, "RPBE": -1.13, "range": "2.59 eV, 92% of their mean size (0.55 eV without RPBE)", "signs": "agree"}, "clean": {"rev-vdW-DF2": -4.7, "r²SCAN+rVV10": -5.21, "optB88-vdW": -4.72, "RPBE": -2.8}}, "top_above_the_products_eV": {"covered": {"rev-vdW-DF2": 0.62, "r²SCAN+rVV10": 0.67, "optB88-vdW": 0.55, "RPBE": 0.53, "range": "0.14 eV, 24% of their mean size (0.12 eV without RPBE)"}, "clean": {"rev-vdW-DF2": 0.62, "r²SCAN+rVV10": 0.66, "optB88-vdW": 0.61, "RPBE": 0.61}}, "reaction_energy_eV": {"covered": {"rev-vdW-DF2": 0.02, "r²SCAN+rVV10": 0.04, "optB88-vdW": 0.12, "RPBE": 0.02, "range": "0.10 eV, of values near zero (0.10 eV without RPBE)", "signs": "too near zero to tell"}, "clean": {"rev-vdW-DF2": -0.33, "r²SCAN+rVV10": -0.31, "optB88-vdW": -0.39, "RPBE": -0.53}}, "rise_of_the_top_from_the_clean_face_eV": {"rev-vdW-DF2": 1.46, "r²SCAN+rVV10": 1.49, "optB88-vdW": 1.55, "RPBE": 1.68, "range": "0.22 eV, 14% of their mean size (0.09 eV without RPBE)", "signs": "agree"}, "entrance": "PET-MAD pressed the molecule through the layer onto the slab and lifted it off in several ways, and DFT relaxed only the highest point of the lowest one or two, with the height of its centre held and springs that keep its bonds from stretching far, which can raise it. A point whose layer then moved by over 0.8 Å is passed over, so the easiest way in may be lower. It lay 4.4 Å from the slab, and at -0.15 eV against the free molecule in rev-vdW-DF2. So no clear barrier over the gas was seen, but the potential may hide one further in.", "rates": {"about": "By transition-state theory, at kT/h over the highest in free energy of the top and the two sides, with no tunnelling, diffusion or count of equivalent paths. Where two fragments meet, a constant is per site, and is to be multiplied by both coverages. The adsorbate's atoms vibrate harmonically on a rigid slab, with imaginary modes and those under 50 cm⁻¹ raised to that, which understates the entropy of what is loosely bound. They leave out the layer's own vibrations and the entropy of its arrangements.", "°C": [200, 300, 400], "forward": {"rev-vdW-DF2_zero_point_change_to_the_top_eV": -0.02, "rev-vdW-DF2_prefactor_over_the_top_at_300_°C_per_s": "9.8e+12", "log10_rate_constant_per_s": {"rev-vdW-DF2": [6.4, 7.5, 8.4], "r²SCAN+rVV10": [5.6, 6.9, 7.9], "optB88-vdW": [6.0, 7.3, 8.2], "RPBE": [7.3, 8.4, 9.1], "range": [1.7, 1.5, 1.2], "range_without_RPBE": [0.8, 0.6, 0.5]}}, "backward": {"rev-vdW-DF2_zero_point_change_to_the_top_eV": -0.02, "rev-vdW-DF2_prefactor_over_the_top_at_300_°C_per_s": "7.0e+12", "log10_rate_constant_per_s": {"rev-vdW-DF2": [6.4, 7.6, 8.4], "r²SCAN+rVV10": [5.9, 7.1, 8.0], "optB88-vdW": [7.2, 8.2, 8.9], "RPBE": [7.4, 8.4, 9.1], "range": [1.5, 1.3, 1.1], "range_without_RPBE": [1.3, 1.1, 0.9]}}, "from_the_gas": {"about": "Of an ideal gas that is trapped at every collision, and then either leaves or takes this step, on 15 sites a nm². It assumes a free way to where the path begins, which may be a ready hole in the layer, so the real chance may be orders of magnitude lower.", "collisions_per_site_and_s_at_10_Pa": [5700.0, 5200.0, 4800.0], "log10_chance_per_collision_if_the_way_in_is_free": {"rev-vdW-DF2": [0.0, 0.0, 0.0], "r²SCAN+rVV10": [0.0, 0.0, 0.0], "optB88-vdW": [0.0, 0.0, 0.0], "RPBE": [0.0, 0.0, 0.0], "range": [0.0, 0.0, 0.0], "range_without_RPBE": [0.0, 0.0, 0.0]}}}, "in_rev-vdW-DF2": {"apart": {"MoO2Cl2*": "Mo to 4 Mo; Cl to 2 Mo; Cl to 1 Mo; O to 3 Mo; O to 2 Mo", "MoOCl2*": "Mo to 4 Mo; Cl to 1 Mo; Cl to 2 Mo; O to 2 Mo", "O*": "O to 3 Mo"}, "along_the_path": {"before": {"eV_against_the_top_on_the_structures_mesh": -0.4, "parting_Mo1–O5_Å": 2.0, "bonded": "Mo to 3 Mo; Cl to 1 Mo (×2); O to 2 Mo (×2)"}, "top": {"eV_against_the_top_on_the_structures_mesh": 0.0, "parting_Mo1–O5_Å": 2.63, "bonded": "Mo to 4 Mo; Cl to 1 Mo (×2); O to 2 Mo; O to 3 Mo"}, "after": {"eV_against_the_top_on_the_structures_mesh": -0.21, "parting_Mo1–O5_Å": 3.48, "bonded": "Mo to 4 Mo; Cl to 1 Mo (×2); O to 2 Mo; O to 3 Mo"}}, "at_the_top": {"bonds_to_the_slab_Å": {"Mo1–Mo(s)": [2.48, 2.65, 2.82, 3.37], "Cl2–Mo(s)": [2.5], "Cl3–Mo(s)": [2.58], "O4–Mo(s)": [2.09, 2.14], "O5–Mo(s)": [2.03, 2.09, 2.19]}, "own_bonds_Å": {"Mo1–Cl2": 2.36, "Mo1–Cl3": 2.43, "Mo1–O4": 1.99}, "bader_charge_e": -2.13, "bader_charges_e": {"Mo1": 1.03, "Cl2": -0.5, "Cl3": -0.55, "O4": -1.05, "O5": -1.07}, "work_function_eV": {"the_layer_alone": 5.21, "with_it": 5.2}, "wavenumbers_cm-1": "76i 53 76 105 147 151 187 205 266 302 317 370 397 488 507", "to_the_nearest_spectators_Å": ["Cl2–O(l) 3.12", "Cl3–O(l) 3.39", "O5–O(l) 3.53"], "structure_Å": "Mo1 0.00 0.00 1.93; Cl2 -1.71 -1.51 2.52; Cl3 1.80 -1.54 2.46; O4 -1.06 1.64 1.56; O5 1.62 1.96 1.24; Mo(s) 1.17 -1.34 -0.03; Mo(s) 0.20 1.34 -0.15; Mo(s) -1.52 -1.41 0.02; Mo(s) -2.51 1.31 0.10; Mo(s) 2.96 1.28 -0.12; Mo(s) 2.06 3.76 0.08; O(l) -3.88 0.27 1.16; O(l) 4.25 0.38 1.13; O(l) 2.48 5.38 1.19"}}, "doubts": ["Some of these results are doubtful; see the notes after them."], "notes_on_the_results": {"doubts": ["In rev-vdW-DF2 1 of 5 starts of MoO2Cl2* didn't stay as they were. The lowest of those became MoO2Cl* + Cl*, 0.19 eV above the given state, which may be short-lived.", "On PET-MAD 12 of 56 starts of MoO2Cl2* broke up, so it may split where it reaches the slab, as most of those starts put it in a ready hole in the layer. Its state is only the lowest that stayed whole.", "On PET-MAD 51 of 64 starts of MoO2Cl2* on the clean face broke up, so it may split as it lands. Its state is only the lowest that stayed whole.", "In rev-vdW-DF2 3 of 5 starts of MoOCl2* didn't stay as they were. The lowest of those became MoOCl* + Cl*, 0.40 eV below the given state, which may be short-lived.", "In rev-vdW-DF2 2 of 5 starts of MoOCl2* on the clean face didn't stay as they were. The lowest of those became MoOCl* + Cl*, 0.54 eV below the given state, which may be short-lived."]}, "run_times": ["a search for a fragment's layers with the learned potential PET-MAD (89 atoms): 1,288 s on 16 vCPUs (AMD EPYC).", "anneals by molecular dynamics, and relaxations with a learned potential, and not DFT (71 atoms): 128 s on one shared H100.", "relaxations with a learned potential, and not DFT (71 atoms): 1 s on one shared H100.", "rev-vdW-DF2 relaxation of a slab in our DFT code, 5 runs (71 atoms): 40 to 73 s each on 16 vCPUs (AMD EPYC, Intel Xeon).", "rev-vdW-DF2 single point on a slab in our DFT code, with a search for lower electronic states, 3 runs (71 to 76 atoms): 17 to 293 s each on 16 vCPUs (AMD EPYC).", "a search for a fragment's poses with the learned potential PET-MAD (69 atoms): 303 s on 16 vCPUs (AMD EPYC).", "a search for a step's saddles with the learned potential PET-MAD, 3 runs (69 to 76 atoms): 516 to 1,830 s each on 16 vCPUs (AMD EPYC).", "a search for a fragment's poses among spectators with the learned potential PET-MAD (76 atoms): 320 s on 16 vCPUs (AMD EPYC).", "rev-vdW-DF2 search for a saddle and its ends in our DFT code, with the learned potential PET-MAD choosing the steps, 2 runs (76 atoms): 292 to 4,435 s each on 16 vCPUs (AMD EPYC).", "r²SCAN+rVV10 single point on a slab in our DFT code, with a search for lower electronic states, 2 runs (71 to 76 atoms): 104 to 199 s each on 16 vCPUs (AMD EPYC).", "optB88-vdW single point on a slab in our DFT code, with a search for lower electronic states, 2 runs (71 to 76 atoms): 49 to 50 s each on 16 vCPUs (AMD EPYC).", "RPBE single point on a slab in our DFT code, with a search for lower electronic states, 2 runs (71 to 76 atoms): 34 to 37 s each on 16 vCPUs (AMD EPYC).", "rev-vdW-DF2 force constants of an adsorbate by finite differences in our DFT code (76 atoms): 357 s on 16 vCPUs (AMD EPYC)."]}